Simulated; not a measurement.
{"formula": "SrSnSi3O9", "space_group": "P-6c2", "property": "point defect", "of": {"defect": "Sn on Si's site"}, "method": {"name": "HSE06 supercell at one k-point, with the atoms held where r²SCAN left them after a search in PBEsol, and corrected for its size", "program": "VASP 6.6.1, with our DFT code for the band gap and the permittivities, and pydefect 0.10.1 for the correction"}, "notes": ["Charges from +2 to −2 were calculated, in a supercell of 84 atoms whose images lie 9.9 Å apart. There, at one mean-value k-point, away from Γ, VASP relaxed 19 defect structures with PBEsol, and then, with r²SCAN, the best at each charge that the defect held. A relaxation stops, often at its first step in the second functional, once it is predicted to gain under 4 meV more in the first or 8 meV in the second, and that gain is counted. One that runs out of steps may have up to 50 meV left. The size correction (after Kumagai and Oba) uses a static permittivity of 7.2 to 7.6 by axis.", "VASP then ran HSE06 on four of the defect's structures and on the perfect cell, with the atoms held. Those are the states that were stable in r²SCAN or might become so, and the hybrid hasn't tested any other charge. The valence-band top is the perfect cell's highest level, moved by r²SCAN's step from its k-point to the true top, and the gap of 5.7 eV is HSE06's by our DFT code. These values leave out spin–orbit coupling, which hardly changes the ground state's gap.", "An electron that might trap itself beside it wasn't sought.", "The remaining notes are on the crystal's structure and ground state.", "The gap in r²SCAN is typically 20 to 30% too narrow, by our tests."], "caution": "Some of these results are doubtful; see the notes after them.", "values": {"stable_charges": null, "transition_levels": null}, "structure": {"cell": {"a": 6.614, "c": 9.902}, "sites": [["Sr", "2a", 0, 0, 0], ["Sn", "2c", "1/3", "2/3", 0], ["Si", "6k", 0.4379, 0.0497, 0.25], ["O", "6k", 0.4157, 0.2852, 0.25], ["O", "12l", 0.0873, 0.3969, 0.1135]], "relaxed_in": "r²SCAN", "starting_structure": "a guess, made by putting other elements into another crystal's structure, and relaxing or resizing it with learned potentials"}, "ground_state": {"method": "r²SCAN", "program": "our DFT code", "energy_above_hull_meV_per_atom": 0, "magnetic_order": "none"}, "notes_on_the_results": {"notes": ["Its levels in HSE06 aren't settled, since the study in r²SCAN, with self-interaction taken out, traps a hole on it, and the hybrid binds it less than that study does, and by under 0.6 eV if at all, on a structure from that study.", "Counting from the valence-band top, the study from r²SCAN's energies, in the same gap, has (+1/0) at 0.91 eV; (0/−1) at 4.98 eV; (−1/−2) at 5.00 eV. That study's energy at a charge of +1 isn't plain r²SCAN's, whose self-interaction tends to spread a carrier. The trapped hole's energy is taken from its orbital, as calculated in the same structure without that carrier. Not all of that study's levels are settled.", "These further numbers aren't settled. By HSE06's own states, at +1, 0, −1 and −2, (+1/0) lies 0.10 eV above the valence-band top, and (0/−2) lies 0.66 eV below the conduction-band bottom."], "on_the_method": {"known_error": "This sort of defect wasn't checked systematically, but donors' levels deeper than 0.1 eV were 0.3 eV from measured ones on average, and anion vacancies' 0.5 eV."}}, "run_times": {"this_property": ["Our DFT code, r²SCAN single point (28 atoms, 48 k-points): 28 s on 4 vCPUs (Intel Xeon).", "Our DFT code, HSE06 single point with band energies (28 atoms, 18 k-points, bands at 1 k-point): 35 s on 16 vCPUs (AMD EPYC).", "Our DFT code, r²SCAN single point with band energies (28 atoms, 75 k-points, bands at 4 k-points): 21 s on 4 vCPUs (Intel Xeon).", "Our DFT code, r²SCAN DFPT Γ-point phonons, permittivity and Born charges with their ground state (28 atoms, 48 k-points, further k-points of its own for the field's response): 81 s on 16 vCPUs (AMD EPYC).", "pydefect, finite-size charge corrections, 29 runs: 2 to 5 s each on 4 vCPUs, summing to 84 s.", "Its runs, timed or not, include those on the perfect crystal, and the semilocal search for the defect's structures."]}}